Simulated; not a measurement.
{"formula": "ScRhCuIn", "space_group": "F-43m", "property": "Bader charges", "method": {"name": "r²SCAN, with Bader's analysis of the density", "program": "our DFT code", "known_error": "In our tests on over 100 crystals, our DFT code's and VASP's mean charges of an element differed by 0.01 e in the median, and by about 0.3 e at most, in perchlorates, where our DFT code's match a calculation with all the electrons."}, "notes": ["A Bader charge is not an oxidation state: in a salt it's usually smaller, and in an alloy it also counts how the atoms share the space.", "Our own script averages the atoms' charges, and gives any maximum of the density on a bond between two like atoms of a non-metal or metalloid to those atoms.", "Electrons between the atoms, as in an electride, count as an atom's unless the density has a maximum there."], "values": {"mean_charges_e": {"Sc": 1.57, "Rh": -1.3, "Cu": -0.46, "In": 0.18}, "mean_basin_volumes_Å3": {"Sc": 10.4, "Rh": 21.6, "Cu": 15.7, "In": 17.9}}, "structure": {"cell": {"a": 6.405}, "sites": [["Sc", "4a", 0, 0, 0], ["Rh", "4c", 0.25, 0.25, 0.25], ["Cu", "4d", 0.75, 0.75, 0.75], ["In", "4b", 0.5, 0.5, 0.5]], "relaxed_in": "r²SCAN", "starting_structure": "a calculated one from the Open Quantum Materials Database"}, "ground_state": {"method": "r²SCAN", "program": "our DFT code", "energy_above_hull_meV_per_atom": 88, "magnetic_order": "none"}, "run_times": {"this_property": ["Our DFT code, r²SCAN single point with Bader charges (4 atoms, 15×15×15 k-mesh): 12 s on 4 vCPUs (AMD EPYC)."]}}